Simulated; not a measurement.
{"formula": "K2CeHo2S6", "space_group": "C2/m", "property": "Bader charges", "method": {"name": "r²SCAN+rVV10, with Bader's analysis of the density", "program": "our DFT code", "known_error": "In our tests on ten compounds of lanthanides with 4f in the core, our DFT code's charge on the lanthanide was 0.03 to 0.08 e higher than VASP's, and no other element's differed by more."}, "notes": ["A Bader charge is not an oxidation state: in a salt it's usually smaller, and in an alloy it also counts how the atoms share the space.", "Our own script averages the atoms' charges, and gives any maximum of the density on a bond between two like atoms of a non-metal or metalloid to those atoms.", "The remaining notes are on the crystal's structure and ground state.", "Ho is calculated as trivalent, with its 4f electrons held in the core, so their moment and levels are left out. Its PAW file is pslibrary's, regenerated with an added f projector that was set by agreement with VASP.", "r²SCAN leaves the 4f electron of trivalent Ce at the Fermi level, which can make an insulator a metal. A partly filled 4f shell has several states in r²SCAN, and a calculation can end in one that is up to 0.1 eV per atom above the lowest.", "The gap in r²SCAN+rVV10 is typically 20 to 30% too narrow, by our tests."], "caution": "The crystal's structure or ground state is in some doubt; see the notes after the results.", "structure": {"cell": {"a": 6.909, "b": 11.981, "c": 7.722, "beta": 107.43}, "sites": [["K", "4g", 0, 0.1677, 0], ["Ce", "2c", 0, 0, 0.5], ["Ho", "4h", 0, 0.3338, 0.5], ["S", "4i", 0.2654, 0, 0.3014], ["S", "8j", 0.2321, 0.1676, 0.6984]], "relaxed_in": "r²SCAN+rVV10", "starting_structure": "a calculated one from the Alexandria database"}, "values": {"mean_charges_e": {"K": 0.82, "Ce": 1.97, "Ho": 1.96, "S": -1.26}, "mean_basin_volumes_Å3": {"K": 21.8, "Ce": 18.3, "Ho": 15.3, "S": 34.0}}, "ground_state": {"method": "r²SCAN+rVV10", "program": "our DFT code", "energy_above_hull_meV_per_atom": 40, "magnetic_order_without_the_4f_moments_of_Ho": "none"}, "notes_on_the_results": {"notes": ["The basins leave out 3% of the cell, where the density is under 0.001 electrons per bohr³.", "The remaining notes are on the crystal's structure and ground state.", "Its Ce comes out tetravalent, with no moment, which is doubtful in a compound without N, O, F or Cl: in our tests Ce was trivalent in all 30 such compounds that had a gap and a measured structure, though most of their formulas ask for that. So the real crystal, if it exists, may have moments on Ce, and then a narrower gap or none, whatever the method's usual error."]}, "run_times": {"this_property": ["Our DFT code, r²SCAN+rVV10 single point with Bader charges (11 atoms, 180 k-points): 17 s on 16 vCPUs (Intel Xeon)."]}}